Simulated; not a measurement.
{"formula": "TlAuCl4", "space_group": "C2/c", "property": "infrared spectrum", "method": {"name": "r²SCAN+rVV10, from the harmonic vibrations at Γ and the Born charges, with the response to a field in r²SCAN", "program": "dft", "known_error": "In our tests of r²SCAN on 200 measured infrared and Raman lines of 41 crystals, half of the frequencies were within 1.6% and nine in ten within 7%, soft ones worst, but no intensity was compared with a measurement."}, "notes": ["By symmetry, the optical modes are 7Ag + 8Bg, seen in Raman spectra alone; and 9Au + 9Bu, seen in infrared spectra alone.", "Only a few kinds of bond are examined in naming a mode's motion, so it may also stretch others.", "The lines are at their harmonic, transverse frequencies. Stability away from Γ wasn't calculated. Intensities are areas, averaged over directions and for a mole of the formula as it's written. A relative one has the largest as 100, and is null where symmetry forbids the line. Brackets give the direction of the field that is absorbed. Only the main shares of the kinetic energy are given.", "The values leave out spin–orbit coupling.", "The remaining notes are on the crystal's structure and ground state.", "In our tests on compounds of Rh, Ir, Pd, Pt or Au with oxygen or a halogen, the gap in r²SCAN+rVV10 was typically 30 to 50% narrower than HSE06's, which may itself be too wide."], "structure": {"cell": {"a": 11.974, "b": 5.681, "c": 9.704, "beta": 100.42}, "sites": [["Tl", "4e", 0, 0.2348, 0.25], ["Au", "4c", 0.25, 0.25, 0], ["Cl", "8f", 0.0569, 0.2568, 0.9276], ["Cl", "8f", 0.2307, 0.0571, 0.6495]], "relaxed_in": "r²SCAN+rVV10", "starting_structure": "a measured one from the Crystallography Open Database"}, "values": {"infrared_active_lines": 18, "strongest_line_cm-1": 348, "its_intensity_km_per_mol": 105, "total_intensity_km_per_mol": 355, "highest_polar_longitudinal_frequency_cm-1": 358, "lines": [{"frequency_cm-1": 29, "symmetry": "Bg", "relative_intensity": null, "raman_active": true, "kinetic_energy": "Tl 98%"}, {"frequency_cm-1": 30, "symmetry": "Au (∥ b)", "relative_intensity": 0, "raman_active": false, "kinetic_energy": "Au 59%, Cl 41%", "motion": "shifts AuCl₄ groups"}, {"frequency_cm-1": 31, "symmetry": "Ag", "relative_intensity": null, "raman_active": true, "kinetic_energy": "Tl 96%"}, {"frequency_cm-1": 38, "symmetry": "Bu (⊥ b)", "relative_intensity": 20, "raman_active": false, "kinetic_energy": "Tl 61%, Au 23%, Cl 16%"}, {"frequency_cm-1": 43, "symmetry": "Au (∥ b)", "relative_intensity": 23, "raman_active": false, "kinetic_energy": "Tl 60%, Au 27%"}, {"frequency_cm-1": 44, "symmetry": "Bu (⊥ b)", "relative_intensity": 24, "raman_active": false, "kinetic_energy": "Tl 61%, Au 25%"}, {"frequency_cm-1": 49, "symmetry": "Bg", "relative_intensity": null, "raman_active": true, "kinetic_energy": "Tl 90%"}, {"frequency_cm-1": 52, "symmetry": "Bu (⊥ b)", "relative_intensity": 0, "raman_active": false, "kinetic_energy": "Au 68%, Cl 31%", "motion": "shifts AuCl₄ groups"}, {"frequency_cm-1": 61, "symmetry": "Au (∥ b)", "relative_intensity": 0, "raman_active": false, "kinetic_energy": "Au 72%, Cl 27%", "motion": "shifts AuCl₄ groups"}, {"frequency_cm-1": 78, "symmetry": "Bg", "relative_intensity": null, "raman_active": true, "kinetic_energy": "Cl 91%", "motion": "turns AuCl₄ groups"}, {"frequency_cm-1": 88, "symmetry": "Ag", "relative_intensity": null, "raman_active": true, "kinetic_energy": "Cl 98%", "motion": "turns AuCl₄ groups"}, {"frequency_cm-1": 94, "symmetry": "Bg", "relative_intensity": null, "raman_active": true, "kinetic_energy": "Cl 98%", "motion": "turns AuCl₄ groups"}, {"frequency_cm-1": 94, "symmetry": "Ag", "relative_intensity": null, "raman_active": true, "kinetic_energy": "Cl 100%", "motion": "turns AuCl₄ groups"}, {"frequency_cm-1": 105, "symmetry": "Bu (⊥ b)", "relative_intensity": 1, "raman_active": false, "kinetic_energy": "Cl 95%", "motion": "bends AuCl₄ groups"}, {"frequency_cm-1": 107, "symmetry": "Bg", "relative_intensity": null, "raman_active": true, "kinetic_energy": "Cl 100%", "motion": "turns AuCl₄ groups"}, {"frequency_cm-1": 112, "symmetry": "Au (∥ b)", "relative_intensity": 0, "raman_active": false, "kinetic_energy": "Cl 94%", "motion": "bends AuCl₄ groups"}, {"frequency_cm-1": 116, "symmetry": "Ag", "relative_intensity": null, "raman_active": true, "kinetic_energy": "Cl 98%", "motion": "turns AuCl₄ groups"}, {"frequency_cm-1": 141, "symmetry": "Bu (⊥ b)", "relative_intensity": 31, "raman_active": false, "kinetic_energy": "Cl 70%, Au 30%", "motion": "bends AuCl₄ groups"}, {"frequency_cm-1": 148, "symmetry": "Au (∥ b)", "relative_intensity": 26, "raman_active": false, "kinetic_energy": "Cl 76%, Au 23%", "motion": "bends AuCl₄ groups"}, {"frequency_cm-1": 170, "symmetry": "Bu (⊥ b)", "relative_intensity": 13, "raman_active": false, "kinetic_energy": "Cl 86%", "motion": "bends AuCl₄ groups"}, {"frequency_cm-1": 171, "symmetry": "Au (∥ b)", "relative_intensity": 3, "raman_active": false, "kinetic_energy": "Cl 90%", "motion": "bends AuCl₄ groups"}, {"frequency_cm-1": 173, "symmetry": "Bu (⊥ b)", "relative_intensity": 3, "raman_active": false, "kinetic_energy": "Cl 87%", "motion": "bends AuCl₄ groups"}, {"frequency_cm-1": 176, "symmetry": "Bg", "relative_intensity": null, "raman_active": true, "kinetic_energy": "Cl 100%", "motion": "bends AuCl₄ groups"}, {"frequency_cm-1": 177, "symmetry": "Ag", "relative_intensity": null, "raman_active": true, "kinetic_energy": "Cl 100%", "motion": "bends AuCl₄ groups"}, {"frequency_cm-1": 179, "symmetry": "Au (∥ b)", "relative_intensity": 0, "raman_active": false, "kinetic_energy": "Cl 86%", "motion": "bends AuCl₄ groups"}, {"frequency_cm-1": 311, "symmetry": "Ag", "relative_intensity": null, "raman_active": true, "kinetic_energy": "Cl 100%", "motion": "stretches Au–Cl antisymmetrically"}, {"frequency_cm-1": 312, "symmetry": "Bg", "relative_intensity": null, "raman_active": true, "kinetic_energy": "Cl 100%", "motion": "stretches Au–Cl antisymmetrically"}, {"frequency_cm-1": 338, "symmetry": "Ag", "relative_intensity": null, "raman_active": true, "kinetic_energy": "Cl 100%", "motion": "stretches Au–Cl symmetrically"}, {"frequency_cm-1": 338, "symmetry": "Bg", "relative_intensity": null, "raman_active": true, "kinetic_energy": "Cl 100%", "motion": "stretches Au–Cl symmetrically"}, {"frequency_cm-1": 342, "symmetry": "Au (∥ b)", "relative_intensity": 41, "raman_active": false, "kinetic_energy": "Cl 74%, Au 26%", "motion": "stretches Au–Cl antisymmetrically"}, {"frequency_cm-1": 343, "symmetry": "Bu (⊥ b)", "relative_intensity": 53, "raman_active": false, "kinetic_energy": "Cl 75%, Au 25%", "motion": "stretches Au–Cl antisymmetrically"}, {"frequency_cm-1": 348, "symmetry": "Bu (⊥ b)", "relative_intensity": 100, "raman_active": false, "kinetic_energy": "Cl 74%, Au 26%", "motion": "stretches Au–Cl antisymmetrically"}, {"frequency_cm-1": 354, "symmetry": "Au (∥ b)", "relative_intensity": 0, "raman_active": false, "kinetic_energy": "Cl 74%, Au 26%", "motion": "stretches Au–Cl antisymmetrically"}]}, "ground_state": {"method": "r²SCAN+rVV10", "program": "dft", "energy_above_hull_meV_per_atom": 0, "magnetic_order": "none"}, "notes_on_the_results": {"notes": ["The Born charges, as means over directions and each element's atoms, are 1.89 for Tl, 1.44 for Au and −0.83 for Cl. A line's dipole needn't follow from the mean Born charges, since their principal values run from 0.50 to 2.07 for Au and from −1.29 to −0.44 for Cl."]}, "run_times": {"this_property": ["r²SCAN+rVV10 finite-difference Γ-point phonons with their ground state (12 atoms, 50 k-points): 62 s on 16 vCPUs (AMD EPYC).", "r²SCAN DFPT permittivity and Born charges with their ground state (12 atoms, 50 k-points, further k-points of its own for the field's response): 16 s on 16 vCPUs (AMD EPYC).", "Together these used 21 vCPU-minutes."]}}